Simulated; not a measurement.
{"formula": "Au", "space_group": "Fm-3m", "property": "phonon-limited electrical resistivity", "method": {"name": "Harmonic phonons and their coupling to the electrons by linear response in r²SCAN, without spin–orbit coupling, and then the Boltzmann equation, whose result our own script scales to the converged plasma energy", "program": "dft", "known_error": "In our tests it gave 0.8 to 1.4 times the measured resistivities of 15 elements, and over twice that of Cd."}, "notes": ["The mesh of phonons stands for a supercell 15 Å wide. The electrons' smearing of 0.4 eV, with which the phonons were calculated, can hide a weak charge-density wave.", "The wire is a square one, whose walls scatter every electron diffusely.", "Spin–orbit coupling is left out, which may matter with Au.", "In our tests on 20 superconductors, λ in r²SCAN was typically 1.5 times the value inferred from experiment."], "caution": "Some of these results are doubtful; see the notes after them.", "values": {"resistivity_300K_microohm_cm": 2.9, "resistivity_rise_300K_percent_per_K": 0.34, "resistivity_77K_microohm_cm": 0.63, "resistivity_of_8nm_wire_along_best_of_three_axes_300K_microohm_cm": 15, "current_weighted_mean_free_path_300K_nm": 31, "drude_lifetime_300K_fs": 20, "electronic_thermal_conductivity_by_wiedemann_franz_300K_W_per_m_K": 250, "plasma_energy_eV": 9.1, "root_mean_square_fermi_speed_1e6_m_per_s": 1.44, "states_of_both_spins_at_fermi_level_per_eV_per_atom": 0.27, "electron_phonon_coupling_lambda": 0.21, "transport_electron_phonon_coupling": 0.21, "phonon_energy_below_which_half_of_the_transport_coupling_lies_meV": 8.5}, "measured": ["The measured resistivity is 2.21 μΩ cm, at 293 K (quoted by Wikipedia).", "A measured resistivity includes scattering by defects, and in a magnet by spins.", "Measured: electron–phonon coupling constant 0.13 (femtosecond pump-probe reflectivity).", "Measured: plasma energy 9.03 eV (Drude fit by eye to infrared optical constants).", "Measured: plasma energy 8.9 eV (Drude fit with constant interband permittivity).", "Measured: plasma energy 8.83 eV (optical constants).", "Measured: resistivity 2.2 μΩ cm (fcc, 293 K).", "Measured: resistivity 2.4 μΩ cm (fcc, 293 K).", "Measured: resistivity 2.22 μΩ cm (fcc, 298 K)."], "structure": {"cell": {"a": 4.124}, "sites": [["Au", "4a", 0, 0, 0]], "relaxed_in": "r²SCAN", "starting_structure": "a measured one from the Crystallography Open Database"}, "ground_state": {"method": "r²SCAN", "program": "dft", "energy_above_hull_meV_per_atom": 0, "magnetic_order": "none"}, "notes_on_the_results": {"notes": ["In μΩ cm, the resistivity is 1207 times the transport coupling, λ_tr, over the square of the plasma energy in eV, times 0.99 for how fully 300 K excites the phonons, and times 0.97 for the rest: the current favours the states that scatter least, and the bands change within kT of the Fermi level. The rise with temperature and the value at 77 K are by Ziman's formula, which at 77 K lay 10 to 80% above the full Boltzmann equation in our tests.", "The mean free path isn't scaled to the converged plasma energy, and its convergence with the mesh for the Fermi surface wasn't checked. With an eighth of the points on the mesh for the Fermi surface, the resistivity comes out within 1%, and the wire's differs by under 1%. The full mesh's density of states is within 3% of the converged one. The phonons' own mesh wasn't refined. The phonons were calculated directly at none of the wavevectors that would double the primitive cell, so an instability there could be missed."]}, "run_times": {"this_property": ["r²SCAN single point (1 atom, 8×8×8 k-mesh): 1 s on 4 vCPUs (AMD EPYC).", "r²SCAN relaxation, 2 runs (1 atom, 2 steps): 3 s (17×17×17 k-mesh) and 6 s (23×23×23 k-mesh) on 4 vCPUs (AMD EPYC).", "r²SCAN DFPT electron–phonon coupling with its ground state, Boltzmann resistivity and Eliashberg equations (1 atom, 15×15×15 k-mesh, 5×5×5 q-mesh, 40×40×40 fine k- and q-mesh): 5.2 min on 16 vCPUs (AMD EPYC).", "Together these used 83 vCPU-minutes."]}}